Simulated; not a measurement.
{"formula": "Co2RhGa3", "space_group": "P4/mmm", "property": "plasma frequency and Fermi velocity", "method": {"name": "r²SCAN", "program": "The DFT code and BoltzTraP2 26.3.1", "known_error": "In our tests on 28 metals, its plasma frequencies missed the measured ones by 13% in the median and were mostly too high, most of all in the magnets Fe and FeSn, at 1.7 and 2.6 times the measured."}, "notes": ["BoltzTraP2 interpolated the bands from 270 irreducible k-points. The sums over the Fermi surface are at 300 K, without spin–orbit coupling. The plasma frequency is Drude's, unscreened. All electrons are taken to have one mean free path λ, which isn't calculated. Correlations that make electrons heavier are left out.", "These are the figures of the magnetic order that is given, and can change much with that order.", "The remaining notes are on the crystal's structure and ground state.", "r²SCAN puts the magnetic metals Cr, Fe and Co too low in energy beside many of their compounds, so one that has been made can seem unstable, most of all where that element is among its competing phases.", "r²SCAN can give a metal moments that are too large, or that the real one lacks, and can choose the wrong order."], "structure": {"cell": {"a": 2.934, "c": 8.57}, "sites": [["Co", "2g", 0, 0, 0.3392], ["Rh", "1a", 0, 0, 0], ["Ga", "1d", 0.5, 0.5, 0.5], ["Ga", "2h", 0.5, 0.5, 0.1805]], "relaxed_in": "r²SCAN", "starting_structure": "a calculated one from the Alexandria database"}, "values": {"plasma_frequency_eV": 4.22, "rms_fermi_velocity_1e5_m_per_s": 5.93, "resistivity_times_mean_free_path_1e-16_ohm_m2": 17.6, "lowest_plasma_frequency_eV": 2.98, "highest_plasma_frequency_eV": 4.72, "resistivity_times_mean_free_path_along_best_axis_1e-16_ohm_m2": 13.8, "resistivity_times_mean_free_path_along_worst_axis_1e-16_ohm_m2": 38.8}, "ground_state": {"method": "r²SCAN", "program": "dft", "energy_above_hull_meV_per_atom": 5, "magnetic_order": "antiferromagnetic"}, "notes_on_the_results": {"notes": ["The plasma frequency is 4.72 eV in the ab plane and 2.98 along c, with a root mean square of 4.22. On their own k-mesh, these sums have 0.24 states per eV and atom at the Fermi level.", "The resistivity times λ is 13.8 × 10⁻¹⁶ Ω m² in the ab plane and 38.8 along c, with a harmonic mean of 17.6."]}, "run_times": {"this_property": ["r²SCAN single point with band energies (6 atoms, 1,152 k-points, bands at 105 k-points, spin-polarised): 38 s on 4 vCPUs (AMD EPYC).", "r²SCAN single point with band energies, 2 runs (6 atoms, 1,152 k-points, spin-polarised): 13 s (bands at 270 k-points) and 27 s (bands at 320 k-points) on 16 vCPUs (AMD EPYC).", "BoltzTraP2, band interpolation and Boltzmann transport, 2 runs (6 atoms, 12 bands): 17 s (105 irreducible k-points) and 17 s (270 irreducible k-points) on 4 vCPUs (AMD EPYC).", "Together these used 15 vCPU-minutes."]}}